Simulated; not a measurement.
{"formula": "C12H12CaN2O8", "space_group": "P2_1/c", "property": "point defect", "of": {"defect": "C vacancy", "site": ["C", "4e", 0.2775, 0.5825, 0.0618]}, "method": {"name": "HSE06 supercell at one k-point, with the atoms held where r²SCAN+rVV10 left them after a search in PBEsol, and corrected for its size", "program": "VASP 6.6.1, with our DFT code for the band gap and the permittivities, and pydefect 0.10.1 for the correction"}, "notes": ["Only the nearest neighbours are listed, so longer bonds may be left out.", "The remaining notes are on the crystal's structure and ground state.", "The gap in r²SCAN+rVV10 is typically 20 to 30% too narrow, by our tests."], "caution": "Some of these results are doubtful; see the notes after them.", "structure": {"cell": {"a": 7.77, "b": 9.825, "c": 8.766, "beta": 94.91}, "sites": [["Ca", "2a", 0, 0, 0], ["C", "4e", 0.0897, 0.2065, 0.3138], ["C", "4e", 0.1868, 0.5147, 0.9429], ["C", "4e", 0.1997, 0.1265, 0.4317], ["C", "4e", 0.2775, 0.5825, 0.0618], ["C", "4e", 0.3117, 0.194, 0.5384], ["C", "4e", 0.4025, 0.1232, 0.6541], ["O", "4e", 0.018, 0.1435, 0.2015], ["O", "4e", 0.0753, 0.1681, 0.8372], ["O", "4e", 0.2962, 0.5661, 0.5414], ["O", "4e", 0.4643, 0.5794, 0.2809], ["N", "4e", 0.3818, 0.5131, 0.1665], ["H", "4e", 0.1031, 0.5725, 0.8611], ["H", "4e", 0.2718, 0.6913, 0.0805], ["H", "4e", 0.3266, 0.1968, 0.0331], ["H", "4e", 0.3515, 0.5767, 0.4452], ["H", "4e", 0.38, 0.5162, 0.6113], ["H", "4e", 0.4903, 0.1707, 0.7405]], "relaxed_in": "r²SCAN+rVV10", "starting_structure": "a measured one from the Crystallography Open Database"}, "values": {"host_band_gap_eV": 3.89, "stable_charges": [1, 0, -1], "transition_levels": [{"charges": "+1/0", "above_valence_band_eV": 0.21, "below_conduction_band_eV": 3.67}, {"charges": "0/-1", "above_valence_band_eV": 2.62, "below_conduction_band_eV": 1.27}]}, "ground_state": {"method": "r²SCAN+rVV10", "program": "our DFT code", "energy_above_hull_meV_per_atom": 266, "magnetic_order": "none"}, "notes_on_the_results": {"notes": ["Charges from +2 to −2 were calculated, in a supercell of 140 atoms whose images lie 11.2 Å apart. There, at one mean-value k-point, away from Γ, VASP relaxed eleven defect structures with PBEsol, and then, with r²SCAN+rVV10, the best at each charge that the defect held. A relaxation stops, often at its first step in the second functional, once it is predicted to gain under 4 meV more in the first or 8 meV in the second, and that gain is counted. One that runs out of steps may have up to 50 meV left. The size correction (after Kumagai and Oba) uses a static permittivity of 3.4 to 5.4 by axis. Of three sites it is on the one that is lowest at a charge of 0, by 0.02 and 1.29 eV in PBEsol. Its other charges were started only there, and on another site its levels may differ. Of the six sites that C has, only three were calculated.", "VASP then ran HSE06 on three of the defect's structures and on the perfect cell, with the atoms held. Those are the states that were stable in r²SCAN or might become so, and the hybrid hasn't tested any other charge. The valence-band top is the perfect cell's highest level, moved by r²SCAN's step from its k-point to the true top, and the gap of 3.9 eV is HSE06's by our DFT code.", "As the Fermi level rises through the gap, the defect's charge goes from +1 to 0, then −1. (+1/0) lies 0.21 eV above the valence-band top and 3.67 eV below the conduction-band bottom. (0/−1) lies 2.62 eV above the valence-band top and 1.27 eV below the conduction-band bottom.", "Counting from the valence-band top, the study from r²SCAN+rVV10's energies, in the same gap, has (+1/0) at 0.40 eV; (0/−1) at 2.51 eV.", "At a charge of 0, one H atom nearby moves 1.3 Å, into the empty site, and then has 1 C at 1.08 Å. At a charge of −1, with one unpaired electron and 85% of the atoms' spin on one N, three C and one O, one H atom nearby moves 1.2 Å, into the empty site, and then has 1 C at 1.08 Å. At a charge of +1, with one unpaired electron and 84% of the atoms' spin on one O and one N, one H atom nearby moves 1.6 Å, into the empty site, and then has 1 C at 1.09 Å.", "At a charge of 0, HSE06 leaves a force of 1.1 eV/Å, net of any in the perfect cell, on an atom, so that state might gain up to some tenths of an eV by relaxing.", "In the study in r²SCAN, the last hole at a charge of +1 is bound hardly more deeply, if at all, than one that traps itself in the perfect crystal, which gains 0.61 eV with its self-interaction avoided. So it may belong or pass to the host, and that charge may not be stable. HSE06 often makes so wide a gap too narrow, by a few tenths of an eV or, in the widest, by over 2 eV, so levels may lie further from one edge or both than is given, and one just inside the true gap may be missed."], "on_the_method": {"known_error": "This sort of defect wasn't checked systematically, but donors' levels deeper than 0.1 eV were 0.3 eV from measured ones on average, and anion vacancies' 0.5 eV."}}, "run_times": {"this_property": ["Our DFT code, r²SCAN single point, 2 runs (70 atoms): 8 s (16 k-points) and 21 s (60 k-points) on 16 vCPUs (AMD EPYC).", "Our DFT code, r²SCAN single point with band energies, 4 runs (70 atoms): from 15 s (16 k-points, bands at 26 k-points) to 30 s (16 k-points, bands at 69 k-points) on 16 vCPUs, summing to 82 s.", "Our DFT code, HSE06 single point with band energies (70 atoms, 8 k-points, bands at 3 k-points): 2.9 min on 32 vCPUs (Intel Xeon).", "Our DFT code, r²SCAN DFPT Γ-point phonons, permittivity and Born charges with their ground state (70 atoms, 16 k-points, further k-points of its own for the field's response): 5.0 min on 16 vCPUs (Intel Xeon).", "pydefect, finite-size charge corrections, 14 runs: 2 to 5 s each on 4 vCPUs, summing to 39 s.", "Its runs, timed or not, include those on the perfect crystal, and the semilocal search for the defect's structures."]}}